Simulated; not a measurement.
{"material": "amorphous Si₀.₈In₀.₂O₁.₉ on 4H-SiC", "family": "amorphous insulators on GaN and silicon carbide", "design": {"channel": "4H-SiC", "host": "Si", "guest": "In", "share": 0.2, "nitrogen": 0}, "what": "one cell of amorphous Si₀.₈In₀.₂O₁.₉", "formula": "In8O76Si32", "method": "Quenched from the melt with the learned potential PET-MAD, which also gave the vibrations, and relaxed with its cell in r²SCAN (our DFT code). The gap with vibrations is from one snapshot, so its difference from the gap at rest is noisy. A gap is at Γ. It passes over one filled level for every 20 anions, and up to as many empty ones that are spread over fewer than ten atoms. The optical permittivity is from r²SCAN in VASP.", "check_against_measurements": {"summary": "Barriers for holes were compared with 18 photoemission values from three groups, mostly of simple oxides on GaN. A change of insulator within one group's values was 0.63 eV off, against 1.03 eV for predicting no change, but among the metal oxides alone it was hardly better than predicting no change. Barriers for electrons failed the same check (1.6 eV off, no better than no change), and oxynitrides, the interface's own dipole and the other properties are unchecked.", "properties": {"barrier for holes": {"bar": "missed, with an error in a change of 0.63 eV, where 0.5 was allowed and predicting no change gives 1.03", "least_change_taken_as_resolved": "0.65 eV"}}, "failed": {"barrier for electrons": "an error in a change of 1.63 eV, against a bar of 0.50 and 1.60 for predicting no change"}}, "known_limit": "Against 12 measured cases on GaN and SiC, ten of this method's conduction edges were within about 0.8 eV, as often high as low. MgO's was about 3 eV too low, and that of an oxide of Al and Ti 1.5 eV too high. So a change in the barrier for electrons between insulators was no better than predicting none.", "caveats": ["By our own rule, a cell is partly crystallised if its cations' strongest Bragg peak is over half a perfect crystal's. Glassy ones have 0.15 to 0.4 of it, and some lie between.", "The hybrid's gaps of these glasses can miss those of real films by about 2 eV either way. Silica's is 9.9 eV against a measured 8.9 (Afanas'ev and Stesmans, 2000), and MgO's barriers on GaN are 2.3 eV for holes and 0.1 for electrons, against a measured 1.2 and 2.8 (Supardan and colleagues, 2019)."], "quench_ps": 14.7, "partly_crystallised": false, "density_g_cm3": 2.79, "optical_permittivity_zz": 2.316, "gap_ev": {"r2scan": 3.345, "hse06": 4.519, "dielectric_dependent_pbe0": 7.165, "dielectric_dependent_pbe0_with_vibrations": 7.181}, "cations": {"In": {"anions_around": 4.875, "median_bond_angstrom": 2.113}, "Si": {"anions_around": 4.0, "median_bond_angstrom": 1.619}}, "largest_force_left_ev_angstrom": 0.056, "structure_from_learned_potential": {"lattice_angstrom": [[12.119, 0.0, 0.0], [0.0, 12.119, 0.0], [0.0, 0.0, 12.119]], "sites_fractional": [["O", 0.4436, 0.6668, 0.3267], ["O", 0.4732, 0.0917, 0.853], ["O", 0.6847, 0.4797, 0.3756], ["O", 0.3513, 0.0877, 0.5119], ["Si", 0.4436, 0.7636, 0.7427], ["Si", 0.0177, 0.8272, 0.4958], ["In", 0.8149, 0.0158, 0.7683], ["Si", 0.1128, 0.5879, 0.1397], ["O", 0.3123, 0.4045, 0.339], ["O", 0.1196, 0.806, 0.8813], ["O", 0.0653, 0.0393, 0.8997], ["Si", 0.522, 0.9891, 0.7803], ["O", 0.7497, 0.7744, 0.608], ["O", 0.0996, 0.6983, 0.0585], ["In", 0.8277, 0.5012, 0.9325], ["Si", 0.9563, 0.9203, 0.1716], ["In", 0.8409, 0.3738, 0.6971], ["O", 0.0696, 0.4744, 0.075], ["O", 0.9705, 0.809, 0.6225], ["Si", 0.4887, 0.0787, 0.5443], ["O", 0.391, 0.84, 0.4556], ["Si", 0.2017, 0.9754, 0.1312], ["O", 0.4673, 0.8719, 0.819], ["Si", 0.4545, 0.4068, 0.0191], ["O", 0.2373, 0.8739, 0.0524], ["O", 0.352, 0.3034, 0.5436], ["Si", 0.2638, 0.2981, 0.2813], ["O", 0.7906, 0.4303, 0.1906], ["O", 0.5347, 0.199, 0.5727], ["O", 0.8201, 0.6253, 0.2941], ["O", 0.7232, 0.2743, 0.8073], ["O", 0.9479, 0.631, 0.9081], ["O", 0.7349, 0.4901, 0.7905], ["Si", 0.7329, 0.5285, 0.2637], ["O", 0.1748, 0.1974, 0.5924], ["O", 0.0883, 0.9407, 0.1916], ["O", 0.0954, 0.2656, 0.9943], ["O", 0.6511, 0.9889, 0.7798], ["O", 0.1909, 0.0903, 0.0636], ["Si", 0.4815, 0.7798, 0.3809], ["Si", 0.7486, 0.2111, 0.9234], ["Si", 0.8967, 0.0494, 0.4924], ["O", 0.895, 0.0295, 0.2152], ["Si", 0.4045, 0.6209, 0.9376], ["O", 0.0254, 0.6117, 0.2384], ["O", 0.5404, 0.7499, 0.6543], ["O", 0.4737, 0.3575, 0.7147], ["O", 0.6544, 0.5834, 0.5675], ["Si", 0.8265, 0.3099, 0.1464], ["O", 0.9201, 0.9084, 0.0452], ["Si", 0.5009, 0.1582, 0.9652], ["Si", 0.9845, 0.5829, 0.7846], ["Si", 0.1295, 0.0586, 0.7791], ["O", 0.5358, 0.4109, 0.5102], ["O", 0.4404, 0.4268, 0.1452], ["O", 0.343, 0.2261, 0.2008], ["O", 0.7304, 0.6147, 0.0069], ["O", 0.1906, 0.9599, 0.712], ["Si", 0.391, 0.1042, 0.1882], ["In", 0.3733, 0.5362, 0.2589], ["O", 0.9613, 0.9375, 0.4478], ["Si", 0.0745, 0.3421, 0.1041], ["O", 0.9922, 0.1423, 0.4976], ["Si", 0.1923, 0.7672, 0.9887], ["O", 0.8572, 0.8413, 0.7941], ["O", 0.2275, 0.2141, 0.3816], ["O", 0.771, 0.208, 0.2109], ["O", 0.8362, 0.1159, 0.9015], ["Si", 0.858, 0.7632, 0.682], ["O", 0.3027, 0.005, 0.2126], ["O", 0.5981, 0.7571, 0.4489], ["O", 0.503, 0.6475, 0.027], ["Si", 0.0407, 0.1982, 0.6075], ["Si", 0.2734, 0.2049, 0.5051], ["O", 0.6818, 0.0128, 0.2598], ["O", 0.981, 0.7226, 0.4205], ["In", 0.2986, 0.9148, 0.5672], ["O", 0.4448, 0.0931, 0.0659], ["O", 0.9206, 0.808, 0.2345], ["O", 0.2092, 0.1534, 0.8391], ["O", 0.2952, 0.6924, 0.9554], ["Si", 0.6348, 0.7149, 0.5679], ["In", 0.598, 0.401, 0.8078], ["Si", 0.614, 0.5765, 0.0552], ["In", 0.1506, 0.7779, 0.7101], ["Si", 0.9366, 0.6917, 0.2967], ["Si", 0.7904, 0.0882, 0.2711], ["O", 0.4478, 0.6511, 0.8155], ["O", 0.5641, 0.0165, 0.4552], ["O", 0.027, 0.1076, 0.7078], ["O", 0.7439, 0.3838, 0.5638], ["Si", 0.5652, 0.9942, 0.3211], ["O", 0.5849, 0.4533, 0.9894], ["O", 0.3233, 0.7794, 0.6838], ["Si", 0.1374, 0.1441, 0.9553], ["O", 0.2376, 0.5851, 0.1731], ["O", 0.833, 0.0267, 0.6048], ["O", 0.9526, 0.4543, 0.8112], ["O", 0.8863, 0.6353, 0.706], ["O", 0.4857, 0.0916, 0.279], ["In", 0.9515, 0.7957, 0.9362], ["O", 0.9834, 0.311, 0.6372], ["O", 0.9574, 0.3016, 0.1532], ["O", 0.47, 0.001, 0.6529], ["O", 0.1017, 0.6184, 0.7385], ["Si", 0.4761, 0.3209, 0.5874], ["O", 0.4544, 0.286, 0.9608], ["O", 0.5232, 0.8724, 0.2903], ["Si", 0.6588, 0.4644, 0.5056], ["O", 0.148, 0.8296, 0.5296], ["O", 0.6291, 0.5688, 0.1878], ["O", 0.3801, 0.4889, 0.9417], ["O", 0.8119, 0.0975, 0.4012], ["O", 0.6337, 0.171, 0.9801], ["O", 0.796, 0.312, 0.0107], ["O", 0.1598, 0.3249, 0.2022]]}, "structure_after_r2scan": {"lattice_angstrom": [[12.274, 0.158, -0.213], [0.158, 11.821, -0.549], [-0.213, -0.549, 12.474]], "sites_fractional": [["O", 0.4316, 0.6751, 0.3038], ["O", 0.4664, 0.0875, 0.8452], ["O", 0.6797, 0.4856, 0.36], ["O", 0.3451, 0.1074, 0.5098], ["Si", 0.4413, 0.75, 0.7387], ["Si", 0.0185, 0.8206, 0.4971], ["In", 0.7795, 0.0343, 0.7459], ["Si", 0.1053, 0.5751, 0.118], ["O", 0.3119, 0.4215, 0.3332], ["O", 0.1217, 0.8206, 0.8882], ["O", 0.0462, 0.04, 0.878], ["Si", 0.5054, 0.9827, 0.7621], ["O", 0.7378, 0.7701, 0.5936], ["O", 0.0956, 0.6566, 0.0188], ["In", 0.8273, 0.56, 0.9147], ["Si", 0.9631, 0.9197, 0.1923], ["In", 0.8639, 0.4272, 0.6761], ["O", 0.0468, 0.4545, 0.0763], ["O", 0.9576, 0.7982, 0.6061], ["Si", 0.4717, 0.0786, 0.5475], ["O", 0.3795, 0.8565, 0.4372], ["Si", 0.1891, 0.9546, 0.1531], ["O", 0.4607, 0.8704, 0.8095], ["Si", 0.4667, 0.4076, 0.0105], ["O", 0.2156, 0.8361, 0.0849], ["O", 0.3835, 0.3251, 0.5347], ["Si", 0.2586, 0.307, 0.2853], ["O", 0.7726, 0.4194, 0.1779], ["O", 0.5319, 0.1879, 0.6055], ["O", 0.8277, 0.6173, 0.2849], ["O", 0.711, 0.2032, 0.8401], ["O", 0.9275, 0.7028, 0.8882], ["O", 0.7505, 0.4491, 0.7995], ["Si", 0.73, 0.5288, 0.2545], ["O", 0.1991, 0.2585, 0.5954], ["O", 0.0915, 0.9388, 0.2347], ["O", 0.0713, 0.2403, 0.0139], ["O", 0.6286, 0.9777, 0.7334], ["O", 0.15, 0.0508, 0.0746], ["Si", 0.4731, 0.7852, 0.3712], ["Si", 0.737, 0.146, 0.9545], ["Si", 0.9246, 0.0653, 0.5098], ["O", 0.8909, 0.0322, 0.2276], ["Si", 0.4027, 0.6184, 0.9291], ["O", 0.0282, 0.6272, 0.2141], ["O", 0.5363, 0.7372, 0.6544], ["O", 0.5181, 0.3886, 0.7058], ["O", 0.6423, 0.5745, 0.5548], ["Si", 0.818, 0.2899, 0.1649], ["O", 0.9653, 0.8973, 0.0658], ["Si", 0.4945, 0.1398, 0.9666], ["Si", 0.9816, 0.6226, 0.7886], ["Si", 0.1403, 0.0699, 0.7863], ["O", 0.5849, 0.366, 0.5004], ["O", 0.4464, 0.4231, 0.1331], ["O", 0.3361, 0.2248, 0.2081], ["O", 0.7156, 0.6403, 0.0031], ["O", 0.1926, 0.9646, 0.7129], ["Si", 0.3867, 0.1005, 0.1817], ["In", 0.3644, 0.5355, 0.2395], ["O", 0.9722, 0.9408, 0.4614], ["Si", 0.056, 0.3296, 0.1203], ["O", 0.0294, 0.1462, 0.5188], ["Si", 0.1782, 0.75, 0.9838], ["O", 0.8465, 0.8638, 0.7653], ["O", 0.2305, 0.2378, 0.3877], ["O", 0.7684, 0.2138, 0.2515], ["O", 0.8162, 0.0395, 0.915], ["Si", 0.8489, 0.7666, 0.6638], ["O", 0.3025, 0.0027, 0.2063], ["O", 0.5762, 0.7535, 0.4516], ["O", 0.4958, 0.6525, 0.0243], ["Si", 0.073, 0.2343, 0.6167], ["Si", 0.2874, 0.2364, 0.5049], ["O", 0.6905, 0.0152, 0.2963], ["O", 0.9889, 0.7184, 0.4073], ["In", 0.2941, 0.8994, 0.5658], ["O", 0.4179, 0.0951, 0.0546], ["O", 0.9081, 0.8145, 0.2432], ["O", 0.2174, 0.1264, 0.8868], ["O", 0.2898, 0.6883, 0.9394], ["Si", 0.6219, 0.7086, 0.5609], ["In", 0.6209, 0.3521, 0.8256], ["Si", 0.6116, 0.5886, 0.0526], ["In", 0.1613, 0.7865, 0.7217], ["Si", 0.9369, 0.6927, 0.2861], ["Si", 0.7967, 0.0929, 0.3002], ["O", 0.4477, 0.6463, 0.814], ["O", 0.547, 0.0277, 0.4525], ["O", 0.0796, 0.1639, 0.723], ["O", 0.7936, 0.4145, 0.5289], ["Si", 0.5653, 0.9979, 0.3235], ["O", 0.5929, 0.4563, 0.9882], ["O", 0.3236, 0.7651, 0.6751], ["Si", 0.1214, 0.1186, 0.9743], ["O", 0.2299, 0.5656, 0.1491], ["O", 0.8698, 0.0646, 0.6241], ["O", 0.9597, 0.4956, 0.8222], ["O", 0.8776, 0.6363, 0.6956], ["O", 0.4942, 0.0856, 0.2563], ["In", 0.9431, 0.8875, 0.9094], ["O", 0.0023, 0.3461, 0.6362], ["O", 0.9481, 0.2948, 0.1777], ["O", 0.4411, 0.9927, 0.6411], ["O", 0.0945, 0.637, 0.736], ["Si", 0.5056, 0.3231, 0.5882], ["O", 0.4838, 0.2782, 0.9533], ["O", 0.5284, 0.87, 0.2923], ["Si", 0.678, 0.458, 0.4853], ["O", 0.1448, 0.818, 0.542], ["O", 0.6336, 0.5844, 0.1804], ["O", 0.389, 0.4817, 0.9324], ["O", 0.8379, 0.1129, 0.4237], ["O", 0.6205, 0.1102, 0.9991], ["O", 0.7885, 0.239, 0.0425], ["O", 0.1507, 0.3243, 0.2101]]}, "run_times": ["r²SCAN and HSE06 on the channel's crystal in our DFT code (8 atoms): 8 s on 16 vCPUs (Intel Xeon).", "melt, quench and vibrations of the glass with PET-MAD, 6 runs (116 atoms): 4,463 to 4,695 s each on 4 vCPUs (AMD EPYC).", "r²SCAN relaxation of the glass in our DFT code, 6 runs (116 atoms): 132 to 743 s each on 16 vCPUs (AMD EPYC, Intel Xeon).", "levels of the glass in our DFT code, once with HSE06 and twice with dielectric-dependent PBE0, 6 runs (116 atoms): 223 to 407 s each on 16 vCPUs (AMD EPYC).", "melt and quench of the insulator on the channel with PET-MAD, 10 runs (296 atoms): 887 to 1,722 s each on 16 vCPUs (AMD EPYC, Intel Xeon).", "r²SCAN relaxation of the stack in our DFT code, 10 runs (392 atoms): 212 to 530 s each on 16 vCPUs (AMD EPYC, Intel Xeon)."]}